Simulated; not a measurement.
{"title": "The residual resistivity of HfSi2 (C49) with vacancies on sites of Hf, 5.9 for each 100 of all its sites, which is 18% of its Hf sites", "composition, at.%": {"Hf": 29.2, "Si": 70.8}, "the perfect crystal": "HfSi2 (C49), Cmcm (63)", "series": ["The residual resistivity of HfSi2 (C49) with vacancies on sites of Hf", "The residual resistivity of HfSi2 (C49) with defects, about 6 for each 100 of all the crystal's sites", "The residual resistivity of silicides with vacancies on sites of the other element, about 6 for each 100 of all the crystal's sites"], "method": "The Kubo–Greenwood formula, summed by our own script on the levels and velocities of plane-wave PAW DFT in VASP 6.6.1, in r²SCAN, PBEsol and LDA, all on structures that PBEsol relaxed at 400 eV on 2×2×2 k-points. Each method has one self-consistent run on each cell, on 8 other inequivalent k-points, at 400 eV, with a Gaussian smearing of 0.1 eV and the PBE PAW datasets Si and Hf_pv. The runs have no spin, and no moments were tried. A periodic cell conducts perfectly by itself, so each one's conductivity, as a mean over directions, was summed with an added scattering rate η of 0.1 to 0.5 eV (a Lorentzian's half width), and fitted to 1/(ρ + aη) + cη. The result is the cells' mean ρ, and the extrapolation is our own. The atoms are at rest, so it leaves out phonons, as well as grain boundaries, surfaces, spin–orbit coupling and localisation beyond the cell.", "structures found by": "Three supercells of different shapes each had 68 Hf and 136 Si sites. In each, 12 random Hf atoms were taken out. Each cell was shaken and relaxed on the learned potential PET-MAD, and PBEsol then relaxed its atoms and its cell. The disorder is frozen in, and wasn't annealed. We didn't calculate whether the crystal would hold so much, or would hold it in this form, so a real film may instead have other defects, clusters or a second phase.", "our tests": "We compared about 680 of our results with about 3 defects for each 100 sites, in PBEsol, with the dilute limit by another method and program, which they needn't match exactly. In hosts with ample carriers, about 530 defects with no spin gave a median of 0.99 times that limit, with four fifths between 0.78 and 1.22 times, and all between 0.3 and 2.5. Another 70 weak scatterers, whose limit is under 5 µΩ·cm, gave 0.8 to 2.3 times, and 34 that were run with spin 0.2 to 1.9. In semimetals and other hosts with few carriers, 46 gave 0.1 to 3.3 times. That leaves out the cases that we call unresolved and ten whose guests lay in another place, and no larger amount was compared. The functionals share these errors, so their spread is no bound on them.", "lab check": "This method narrowly passed its lab check on crystals. r²SCAN (or PBEsol, for three with moments) was off by a factor of 1.32 on average, where our limit for passing is 1.35, against the measured residual resistivities of 21 crystals with 2 to 26% of vacancies or solutes. It gave 0.6 to 1.3 times the measured value, but 3.5 times for one nitride whose perfect crystal is unstable. It put in the right order all ten pairs that differ only in amount, and whose measured values differ by over 20%. None had interstitials or exchanged atoms, and none was of NiAl, TiN, Ru, Mo, Rh or Ir.", "results": {"r²SCAN": {"the residual resistivity, in µΩ·cm": 129, "the same from each cell alone, µΩ·cm": [129, 122, 135], "the same from η of 0.2 to 0.6 eV, µΩ·cm": 136, "the same for the perfect crystal, which should give zero, µΩ·cm": 4.5, "states at the Fermi level, per eV and atom": 0.25, "the perfect crystal's states there": 0.21}, "PBEsol": {"the residual resistivity, in µΩ·cm": 129, "the same from each cell alone, µΩ·cm": [130, 121, 135], "the same from η of 0.2 to 0.6 eV, µΩ·cm": 137, "the same for the perfect crystal, which should give zero, µΩ·cm": 5.2, "states at the Fermi level, per eV and atom": 0.27, "the perfect crystal's states there": 0.23}, "LDA": {"the residual resistivity, in µΩ·cm": 131, "the same from each cell alone, µΩ·cm": [133, 123, 138], "the same from η of 0.2 to 0.6 eV, µΩ·cm": 139, "the same for the perfect crystal, which should give zero, µΩ·cm": 5.3, "states at the Fermi level, per eV and atom": 0.27, "the perfect crystal's states there": 0.23}}, "the methods' range, as % of their mean": 2, "the resistivity over the number of defects for each 100 of all the sites, µΩ·cm": {"r²SCAN": 22, "PBEsol": 22, "LDA": 22}, "each element's rough share of the states at the Fermi level within the atoms' spheres, in r²SCAN, %": {"Hf": 58, "Si": 42}, "the relaxed cells, in PBEsol": {"density, g/cm³": 7.33, "the perfect crystal's density, g/cm³": 8.17, "swelling over the perfect crystal with as many sites, % by volume (unsure by 0.5 points or more)": -3.5, "the largest principal strain of any cell against the perfect crystal, at equal volumes, % (unsure by up to 2 points)": 1.4, "rms move of the atoms from their sites, Å": 0.16, "shortest and typical distance from an atom of the first element to the nearest of the second, Å": {"Hf–Hf": [3.33, 3.39], "Hf–Si": [2.58, 2.64], "Si–Si": [2.31, 2.46]}}, "the first cell": {"vectors, Å": [[0.01, -14.006, -0.005], [3.621, -0.007, -14.476], [14.51, -0.009, 3.626]], "atoms, Å": [["Si", 5.45, -10.41, -11.68], ["Si", 5.46, -3.51, -13.59], ["Si", 5.56, -13.19, -13.6], ["Si", 5.44, -1.04, -11.52], ["Si", 3.66, -3.5, -4.54], ["Si", 3.65, -10.8, -6.32], ["Si", 3.67, -6.29, -6.39], ["Si", 3.64, -7.8, -4.53], ["Si", 3.64, -3.5, -0.91], ["Si", 3.64, -10.75, -2.73], ["Si", 3.63, -6.2, -2.73], ["Si", 3.65, -7.81, -0.93], ["Si", 7.26, -3.39, -11.73], ["Si", 3.63, -10.69, 0.84], ["Si", 7.25, -6.31, -13.53], ["Si", 7.07, -7.99, -11.65], ["Si", 5.4, -10.43, -8.21], ["Si", 5.46, -3.23, -9.95], ["Si", 5.29, -13.35, -9.85], ["Si", 5.64, -0.85, -8.04], ["Si", 5.4, -10.61, -4.53], ["Si", 5.49, -3.4, -6.34], ["Si", 5.17, -13.01, -6.39], ["Si", 5.47, -0.55, -4.54], ["Si", 5.41, -10.58, -0.89], ["Si", 5.46, -3.51, -2.72], ["Si", 5.12, -12.94, -2.75], ["Si", 5.38, -0.56, -0.94], ["Si", 9.06, -10.55, -11.72], ["Si", 5.42, -3.52, 0.89], ["Si", 5.33, -13.12, 0.9], ["Si", 8.91, -0.9, -11.69], ["Si", 7.27, -3.29, -8.15], ["Si", 7.23, -10.44, -9.95], ["Si", 7.2, -6.36, -9.93], ["Si", 7.23, -8.02, -8.16], ["Si", 7.24, -3.39, -4.58], ["Si", 7.29, -10.46, -6.33], ["Si", 7.3, -6.45, -6.33], ["Si", 7.63, -8.1, -4.55], ["Si", 7.24, -3.51, -0.92], ["Si", 7.31, -10.46, -2.72], ["Si", 7.27, -6.45, -2.77], ["Si", 7.34, -7.92, -0.94], ["Si", 10.89, -3.59, -11.76], ["Si", 7.26, -10.53, 0.93], ["Si", 7.35, -6.15, 0.95], ["Si", 10.91, -7.69, -11.75], ["Si", 9.08, -10.38, -8.08], ["Si", 9.01, -3.46, -9.95], ["Si", 9.01, -13.44, -9.85], ["Si", 8.6, -1.1, -8.11], ["Si", 9.06, -10.3, -4.54], ["Si", 9.03, -3.47, -6.32], ["Si", 9.0, -13.4, -6.38], ["Si", 8.85, -1.01, -4.65], ["Si", 9.07, -10.38, -0.95], ["Si", 9.03, -3.51, -2.72], ["Si", 9.06, -13.32, -2.77], ["Si", 9.06, -0.81, -0.9], ["Si", 12.69, -10.52, -11.73], ["Si", 9.05, -3.64, 0.95], ["Si", 9.06, -13.22, 0.92], ["Si", 12.68, -0.83, -11.73], ["Si", 10.88, -3.52, -8.11], ["Si", 10.85, -10.52, -9.94], ["Si", 10.99, -6.13, -9.99], ["Si", 10.7, -7.8, -8.04], ["Si", 10.92, -3.62, -4.53], ["Si", 10.85, -10.41, -6.34], ["Si", 10.94, -6.26, -6.21], ["Si", 10.57, -8.0, -4.54], ["Si", 10.87, -3.52, -0.93], ["Si", 10.84, -10.42, -2.73], ["Si", 10.95, -6.27, -2.84], ["Si", 10.76, -7.82, -1.0], ["Si", 14.47, -3.6, -11.76], ["Si", 10.88, -10.51, 0.92], ["Si", 10.75, -6.16, 0.95], ["Si", 14.46, -7.68, -11.72], ["Si", 12.72, -10.53, -8.11], ["Si", 12.66, -3.63, -9.98], ["Si", 12.71, -13.24, -9.92], ["Si", 12.68, -0.84, -8.12], ["Si", 12.72, -10.51, -4.53], ["Si", 12.69, -3.61, -6.27], ["Si", 12.71, -13.22, -6.33], ["Si", 12.68, -0.8, -4.52], ["Si", 12.71, -10.49, -0.93], ["Si", 12.71, -3.61, -2.78], ["Si", 12.7, -13.21, -2.73], ["Si", 12.68, -0.84, -0.94], ["Si", 12.71, -10.49, 2.72], ["Si", 12.71, -3.5, 0.89], ["Si", 12.71, -13.27, 0.88], ["Si", 12.7, -0.87, 2.72], ["Si", 14.54, -3.59, -8.12], ["Si", 14.52, -10.52, -9.91], ["Si", 14.5, -6.06, -9.95], ["Si", 14.59, -7.6, -8.11], ["Si", 14.53, -3.56, -4.49], ["Si", 14.51, -10.5, -6.32], ["Si", 14.63, -5.96, -6.38], ["Si", 14.49, -7.6, -4.56], ["Si", 14.52, -3.5, -0.91], ["Si", 14.52, -10.52, -2.74], ["Si", 14.35, -6.01, -2.83], ["Si", 14.54, -7.76, -0.99], ["Si", 14.53, -3.5, 2.71], ["Si", 14.48, -10.52, 0.88], ["Si", 14.53, -6.25, 0.88], ["Si", 14.52, -7.74, 2.74], ["Si", 16.35, -10.51, -8.14], ["Si", 16.36, -3.62, -9.9], ["Si", 16.34, -13.34, -9.92], ["Si", 16.51, -0.83, -7.94], ["Si", 16.36, -10.6, -4.55], ["Si", 16.37, -3.57, -6.4], ["Si", 16.62, -13.04, -6.18], ["Si", 16.53, -0.79, -4.61], ["Si", 1.85, -10.57, -4.57], ["Si", 1.86, -3.48, -6.33], ["Si", 2.14, -13.06, -6.4], ["Si", 1.88, -0.52, -4.52], ["Si", 1.84, -10.59, -0.91], ["Si", 1.82, -3.5, -2.73], ["Si", 2.16, -12.91, -2.74], ["Si", 1.87, -0.58, -0.99], ["Si", 3.63, -3.45, -11.71], ["Si", 3.62, -10.52, -13.59], ["Si", 3.45, -6.11, -13.4], ["Si", 3.75, -7.85, -11.69], ["Si", 3.64, -3.36, -8.17], ["Si", 3.66, -10.52, -9.92], ["Si", 3.57, -6.18, -10.02], ["Si", 3.89, -7.87, -8.3], ["Hf", 5.46, -5.52, -11.75], ["Hf", 5.45, -8.49, -13.61], ["Hf", 3.65, -1.4, -6.28], ["Hf", 3.65, -1.41, -2.75], ["Hf", 7.22, -12.62, -11.64], ["Hf", 3.6, -1.4, 0.87], ["Hf", 5.46, -5.49, -8.15], ["Hf", 5.46, -5.57, -4.56], ["Hf", 5.44, -8.5, -6.28], ["Hf", 5.45, -5.61, -0.91], ["Hf", 5.44, -8.51, -2.74], ["Hf", 9.04, -5.57, -11.73], ["Hf", 5.42, -8.47, 0.93], ["Hf", 7.22, -12.53, -8.14], ["Hf", 7.27, -12.54, -4.53], ["Hf", 7.27, -12.55, -0.93], ["Hf", 7.21, -1.42, -2.67], ["Hf", 10.86, -12.62, -11.73], ["Hf", 7.23, -1.46, 0.92], ["Hf", 9.05, -5.56, -8.14], ["Hf", 9.07, -8.43, -10.0], ["Hf", 9.01, -5.56, -4.53], ["Hf", 9.06, -5.61, -0.97], ["Hf", 9.08, -8.44, 0.95], ["Hf", 10.88, -12.56, -8.11], ["Hf", 10.85, -1.48, -9.92], ["Hf", 10.86, -12.53, -4.55], ["Hf", 10.85, -1.46, -6.33], ["Hf", 10.87, -12.55, -0.92], ["Hf", 10.85, -1.46, -2.76], ["Hf", 14.53, -12.59, -11.74], ["Hf", 10.86, -1.48, 0.91], ["Hf", 12.68, -5.59, -8.1], ["Hf", 12.68, -8.42, -9.87], ["Hf", 12.69, -8.42, -6.35], ["Hf", 12.67, -5.59, -0.89], ["Hf", 12.69, -8.42, -2.76], ["Hf", 12.71, -5.57, 2.68], ["Hf", 12.68, -8.42, 0.89], ["Hf", 14.57, -12.62, -8.09], ["Hf", 14.53, -1.51, -9.91], ["Hf", 14.57, -12.62, -4.53], ["Hf", 14.5, -1.5, -6.31], ["Hf", 14.54, -12.58, -0.92], ["Hf", 14.55, -1.45, -2.74], ["Hf", 14.52, -12.59, 2.69], ["Hf", 14.53, -1.44, 0.89], ["Hf", 16.33, -8.42, -9.94], ["Hf", 16.38, -5.55, -4.49], ["Hf", 16.34, -8.45, -6.29], ["Hf", 1.82, -5.59, -4.57], ["Hf", 1.88, -8.48, -6.43], ["Hf", 1.81, -5.59, -0.88], ["Hf", 1.83, -8.5, -2.73], ["Hf", 3.68, -12.57, -11.81], ["Hf", 3.66, -1.45, -13.57]]}, "run_times": ["relaxations with the learned potential PET-MAD, and not DFT, 4 runs (192 to 204 atoms): 19 to 66 s each on 4 vCPUs (AMD EPYC, Intel Xeon).", "PBEsol relaxation, in VASP, 5 runs (192 to 204 atoms): 1,404 to 3,733 s each on 32 vCPUs (AMD EPYC).", "r²SCAN single point with optical matrix elements, in VASP, 6 runs (192 to 204 atoms): 1,703 to 3,118 s each on 32 vCPUs (AMD EPYC, Intel Xeon).", "PBEsol single point with optical matrix elements, in VASP, 6 runs (192 to 204 atoms): 1,304 to 1,603 s each on 32 vCPUs (AMD EPYC, Intel Xeon).", "LDA single point with optical matrix elements, in VASP, 6 runs (192 to 204 atoms): 1,436 to 2,007 s each on 32 vCPUs (AMD EPYC, Intel Xeon)."]}